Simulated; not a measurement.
{"material": "CoAl(110) on Al-ended V₂AlC(0001) (211 MAX structure)", "family": "metal films on conducting carbides and nitrides", "design": {"metal": "CoAl(110)", "substrate": "V2AlC(0001):Al"}, "interface": "CoAl(110) on Al-ended V₂AlC(0001) (211 MAX structure)", "metal_structure": "caesium chloride", "model": "A clean film on a clean face, at 0 K. It is strained to a common cell with at least six of its atoms to a layer, and never to a smaller one or a multiple of that, even where the two lattices match, so it usually meets the face at many different sites. The work of adhesion is the work to part them, or twice the metal's surface energy if that is less. The contact angle follows from it by the Young–Dupré equation.", "method": "r²SCAN+rVV10 with PAW at 450 eV, in the DFT code. The learned potential PET-MAD searched for the face's reconstruction and the film's placing, and DFT relaxed the lowest that it found, with the ceramic's lower half held and the film's outer layers rigid. There is no dipole correction. Each material's crystal and surface energy, and an insulator's band edges, were calculated once beforehand, and aren't among this design's timed runs.", "check_against_measurements": {"summary": "The work of adhesion was compared with published wetting, mostly read at second hand (Samsonov 1980, Xiao 1996, Nicholas 1998, Frage 2002, and others). Nearly all is of liquid drops, whose works were divided by 0.78, the median ratio of the liquids' measured tensions to the calculated surface energies. Only six pairs on these crystals were scored, too few for a verdict. Changes between Ag, Cu, Co and Ni on TiN were 0.89 J/m² off, against 1.68 for predicting none. The one change of substrate was 2.7 J/m² off, against a single doubtful angle for Co on ZrN, so the least change is supported only for a change of metal. On TiN and TiC, Ag, Cu, Co and Sn came out 0.5 to 1.2 J/m² too high. Pairs that reacted in the laboratory or were disputed were left out, though some are allowed here, such as Co on TiC. The angle was not scored, and the height is unchecked. Those six are all on the rock salt structure. Two that were found later, Cu on Mo₂C and Ag on Ti₂SnC, were missed by 0.1 and 0.2 J/m². The second was calculated to wet fully, so its value is just twice silver's surface energy. The other structures are unchecked, as are films of Sb, Bi and compounds.", "properties": {"work of adhesion": {"bar": "missed, with an error in a change of 1.30 J/m² where at most 0.45 was allowed, on 4 independent changes where 8 were needed", "least_change_taken_as_resolved": "1.5 J/m²"}}}, "known_limit": "The work to part is the strained film's, while the metal's surface energy is the unstrained one. The contact angle, the cap on the work of adhesion and any interface energy therefore mix the two, and may be biased where the strain changes the film's area by over 5%, as it does in this cell. The size of that bias wasn't calculated.", "warnings": ["This face's ending names its highest atoms, or an ionic crystal's highest cation, which needn't make up its whole outer plane.", "The film is perfectly ordered, and none of its elements is let gather at a face. Its contact angle is only formal."], "work_of_adhesion_J_per_m2": 3.65, "work_to_part_J_per_m2": 3.65, "work_to_part_before_sides_relax_J_per_m2": 3.99, "work_to_part_by_PET_MAD_J_per_m2": 3.06, "given_back_as_sides_relax_J_per_m2": {"film": 0.28, "ceramic": 0.06}, "contact_angle_degrees": 69, "metal_surface_energy_J_per_m2": 2.67, "ceramic_surface_energy_mean_of_both_faces_J_per_m2": 2.72, "first_layer_above_highest_ceramic_atom_angstrom": 2.14, "first_layer_to_nearest_ceramic_atom": {"Al–Al": {"least_angstrom": 2.57, "mean_angstrom": 2.63, "film_atoms": 6, "film_atoms_near_the_least": 6, "near_means_within_angstrom": 0.35}, "Al–V": {"least_angstrom": 4.4, "mean_angstrom": 4.56, "film_atoms": 6, "film_atoms_near_the_least": 6, "near_means_within_angstrom": 0.35}, "Al–C": {"least_angstrom": 5.55, "mean_angstrom": 5.67, "film_atoms": 6, "film_atoms_near_the_least": 6, "near_means_within_angstrom": 0.35}, "Co–Al": {"least_angstrom": 2.37, "mean_angstrom": 2.42, "film_atoms": 6, "film_atoms_near_the_least": 6, "near_means_within_angstrom": 0.35}, "Co–V": {"least_angstrom": 4.25, "mean_angstrom": 4.45, "film_atoms": 6, "film_atoms_near_the_least": 5, "near_means_within_angstrom": 0.35}, "Co–C": {"least_angstrom": 5.37, "mean_angstrom": 5.54, "film_atoms": 6, "film_atoms_near_the_least": 6, "near_means_within_angstrom": 0.35}}, "in_the_top_angstrom_of_a_cell_of_the_bare_face": "1 Al", "area_angstrom2": 71.8, "film_principal_strains": [0.0432, 0.0221], "angle_as_laid_between_film_shortest_in_plane_bond_and_face_shortest_repeat_degrees": 19.1, "k_mesh": [5, 2, 1], "crystals": ["V₂AlC is indexed in P63/mmc, with a = 2.880 Å, c = 13.098 Å, as DFT relaxed it. It started from the Materials Project's entry mp-1025497, which PET-MAD relaxed first.", "CoAl is indexed in Pm-3m, with a = 2.818 Å, as DFT relaxed it. It started from the Materials Project's entry mp-284, which PET-MAD relaxed first."], "structure_relaxed_by_PET_MAD": {"cell_angstrom": [[4.32, 2.494, 0.0], [-7.2, 12.471, 0.0], [0.0, 0.0, 30.109]], "elements": ["Al", "Al", "Al", "Al", "Al", "Al", "Al", "Al", "Al", "Al", "V", "V", "V", "V", "V", "V", "V", "V", "V", "V", "C", "C", "C", "C", "C", "C", "C", "C", "C", "C", "V", "V", "V", "V", "V", "V", "V", "V", "V", "V", "Al", "Al", "Al", "Al", "Al", "Al", "Al", "Al", "Al", "Al", "V", "V", "V", "V", "V", "V", "V", "V", "V", "V", "C", "C", "C", "C", "C", "C", "C", "C", "C", "C", "V", "V", "V", "V", "V", "V", "V", "V", "V", "V", "Al", "Al", "Al", "Al", "Al", "Al", "Co", "Co", "Co", "Co", "Co", "Co", "Al", "Al", "Al", "Al", "Al", "Al", "Co", "Co", "Co", "Co", "Co", "Co", "Al", "Al", "Al", "Al", "Al", "Al", "Co", "Co", "Co", "Co", "Co", "Co", "Al", "Al", "Al", "Al", "Al", "Al", "Co", "Co", "Co", "Co", "Co", "Co"], "positions_angstrom": [[-1.396, 10.783, 16.552], [-4.181, 10.974, 16.422], [-0.169, 8.397, 16.432], [-2.987, 8.165, 16.429], [1.446, 5.851, 16.422], [-1.41, 5.787, 16.46], [2.907, 3.343, 16.423], [0.043, 3.336, 16.488], [-2.714, 13.169, 16.393], [1.378, 0.849, 16.531], [-4.343, 9.153, 14.303], [-2.86, 11.64, 14.241], [-2.9, 6.629, 14.273], [-1.48, 9.146, 14.299], [-1.422, 4.15, 14.318], [-0.006, 6.662, 14.295], [0.011, 1.668, 14.278], [1.445, 4.154, 14.289], [-5.746, 11.66, 14.295], [2.896, 1.651, 14.316], [-1.436, 12.483, 13.142], [-4.313, 12.476, 13.149], [-0.018, 9.973, 13.168], [-2.896, 9.969, 13.147], [1.441, 7.469, 13.163], [-1.455, 7.479, 13.164], [2.883, 4.989, 13.164], [-0.0, 4.99, 13.168], [4.323, 2.497, 13.164], [1.453, 2.493, 13.168], [-1.438, 10.799, 12.022], [-4.324, 10.806, 12.022], [-0.013, 8.307, 12.034], [-2.893, 8.306, 12.033], [1.442, 5.817, 12.038], [-1.442, 5.81, 12.035], [2.883, 3.322, 12.036], [0.002, 3.326, 12.033], [-2.879, 13.314, 12.026], [1.447, 0.838, 12.031], [-4.32, 9.145, 9.853], [-2.88, 11.639, 9.853], [-2.88, 6.651, 9.853], [-1.44, 9.145, 9.853], [-1.44, 4.157, 9.853], [0.0, 6.651, 9.853], [0.0, 1.663, 9.853], [1.44, 4.157, 9.853], [-5.76, 11.639, 9.853], [2.88, 1.663, 9.853], [-1.442, 10.809, 7.694], [-4.322, 10.81, 7.694], [-0.002, 8.315, 7.694], [-2.882, 8.315, 7.694], [1.438, 5.821, 7.694], [-1.442, 5.821, 7.694], [2.878, 3.327, 7.694], [-0.002, 3.327, 7.694], [-2.882, 13.304, 7.694], [1.438, 0.833, 7.694], [-1.442, 12.473, 6.545], [-4.322, 12.473, 6.545], [-0.002, 9.979, 6.545], [-2.882, 9.979, 6.545], [1.438, 7.484, 6.545], [-1.442, 7.484, 6.545], [2.878, 4.99, 6.545], [-0.002, 4.99, 6.545], [4.318, 2.496, 6.545], [1.438, 2.496, 6.545], [-4.322, 9.148, 5.5], [-2.882, 11.642, 5.5], [-2.882, 6.653, 5.5], [-1.442, 9.148, 5.5], [-1.442, 4.159, 5.5], [-0.002, 6.653, 5.5], [-0.002, 1.665, 5.5], [1.438, 4.159, 5.5], [-5.762, 11.642, 5.5], [2.878, 1.665, 5.5], [0.598, 7.611, 18.764], [-4.105, 18.938, 18.717], [-2.079, 8.969, 18.73], [-3.101, 13.991, 18.78], [-0.478, 12.592, 18.751], [-5.632, 15.137, 18.732], [0.095, 10.111, 18.538], [2.707, 8.979, 18.704], [-2.688, 11.489, 18.501], [-3.46, 16.474, 18.561], [-0.892, 15.103, 18.7], [-6.208, 17.572, 18.633], [1.364, 9.555, 20.644], [-0.299, 5.795, 20.641], [-1.276, 10.787, 20.621], [-2.22, 15.792, 20.643], [-3.894, 12.025, 20.649], [-4.846, 17.025, 20.62], [-0.783, 8.306, 20.663], [1.863, 7.049, 20.694], [0.889, 12.035, 20.654], [-4.38, 14.532, 20.693], [-1.747, 13.279, 20.672], [-2.695, 18.275, 20.652], [0.538, 7.673, 22.616], [-4.021, 18.896, 22.616], [-2.101, 8.92, 22.616], [-3.061, 13.908, 22.616], [-0.422, 12.661, 22.616], [-5.701, 15.155, 22.616], [0.058, 10.167, 22.616], [2.698, 8.92, 22.616], [-2.581, 11.414, 22.616], [-3.541, 16.402, 22.616], [-0.901, 15.155, 22.616], [-6.181, 17.65, 22.616], [1.378, 9.544, 24.609], [-0.302, 5.802, 24.609], [-1.261, 10.791, 24.609], [-2.221, 15.779, 24.609], [-3.901, 12.038, 24.609], [-4.861, 17.026, 24.609], [-0.782, 8.296, 24.609], [1.858, 7.049, 24.609], [0.898, 12.038, 24.609], [-4.381, 14.532, 24.609], [-1.742, 13.285, 24.609], [-2.701, 18.273, 24.609]]}, "structure_relaxed_by_DFT": {"cell_angstrom": [[4.32, 2.494, 0.0], [-7.2, 12.471, 0.0], [0.0, 0.0, 30.109]], "elements": ["Al", "Al", "Al", "Al", "Al", "Al", "Al", "Al", "Al", "Al", "V", "V", "V", "V", "V", "V", "V", "V", "V", "V", "C", "C", "C", "C", "C", "C", "C", "C", "C", "C", "V", "V", "V", "V", "V", "V", "V", "V", "V", "V", "Al", "Al", "Al", "Al", "Al", "Al", "Al", "Al", "Al", "Al", "V", "V", "V", "V", "V", "V", "V", "V", "V", "V", "C", "C", "C", "C", "C", "C", "C", "C", "C", "C", "V", "V", "V", "V", "V", "V", "V", "V", "V", "V", "Al", "Al", "Al", "Al", "Al", "Al", "Co", "Co", "Co", "Co", "Co", "Co", "Al", "Al", "Al", "Al", "Al", "Al", "Co", "Co", "Co", "Co", "Co", "Co", "Al", "Al", "Al", "Al", "Al", "Al", "Co", "Co", "Co", "Co", "Co", "Co", "Al", "Al", "Al", "Al", "Al", "Al", "Co", "Co", "Co", "Co", "Co", "Co"], "positions_angstrom": [[-1.389, 10.797, 16.491], [-4.187, 10.97, 16.359], [-0.075, 8.429, 16.342], [-2.97, 8.192, 16.353], [1.432, 5.851, 16.373], [-1.408, 5.839, 16.405], [2.916, 3.364, 16.368], [0.052, 3.355, 16.415], [-2.735, 13.19, 16.326], [1.384, 0.848, 16.459], [-4.335, 9.173, 14.263], [-2.861, 11.643, 14.21], [-2.884, 6.655, 14.228], [-1.47, 9.164, 14.256], [-1.425, 4.166, 14.274], [-0.0, 6.675, 14.259], [0.005, 1.682, 14.246], [1.447, 4.172, 14.253], [-5.741, 11.666, 14.248], [2.9, 1.668, 14.281], [-1.432, 12.494, 13.116], [-4.308, 12.489, 13.125], [-0.011, 9.99, 13.137], [-2.889, 9.982, 13.115], [1.447, 7.486, 13.132], [-1.443, 7.496, 13.13], [2.884, 5.004, 13.135], [0.003, 5.005, 13.14], [4.326, 2.508, 13.14], [1.456, 2.504, 13.144], [-1.436, 10.816, 11.993], [-4.318, 10.823, 11.992], [-0.004, 8.321, 12.0], [-2.886, 8.324, 11.996], [1.445, 5.83, 12.008], [-1.435, 5.825, 12.003], [2.885, 3.336, 12.008], [0.006, 3.337, 12.007], [-2.876, 13.323, 12.0], [1.446, 0.847, 12.006], [-4.32, 9.145, 9.853], [-2.88, 11.639, 9.853], [-2.88, 6.651, 9.853], [-1.44, 9.145, 9.853], [-1.44, 4.157, 9.853], [0.0, 6.651, 9.853], [0.0, 1.663, 9.853], [1.44, 4.157, 9.853], [-5.76, 11.639, 9.853], [2.88, 1.663, 9.853], [-1.442, 10.809, 7.694], [-4.322, 10.81, 7.694], [-0.002, 8.315, 7.694], [-2.882, 8.315, 7.694], [1.438, 5.821, 7.694], [-1.442, 5.821, 7.694], [2.878, 3.327, 7.694], [-0.002, 3.327, 7.694], [-2.882, 13.304, 7.694], [1.438, 0.833, 7.694], [-1.442, 12.473, 6.545], [-4.322, 12.473, 6.545], [-0.002, 9.979, 6.545], [-2.882, 9.979, 6.545], [1.438, 7.484, 6.545], [-1.442, 7.484, 6.545], [2.878, 4.99, 6.545], [-0.002, 4.99, 6.545], [4.318, 2.496, 6.545], [1.438, 2.496, 6.545], [-4.322, 9.148, 5.5], [-2.882, 11.642, 5.5], [-2.882, 6.653, 5.5], [-1.442, 9.148, 5.5], [-1.442, 4.159, 5.5], [-0.002, 6.653, 5.5], [-0.002, 1.665, 5.5], [1.438, 4.159, 5.5], [-5.762, 11.642, 5.5], [2.878, 1.665, 5.5], [0.56, 7.571, 18.723], [-4.121, 18.92, 18.666], [-2.067, 8.938, 18.683], [-3.106, 13.971, 18.742], [-0.47, 12.568, 18.707], [-5.618, 15.115, 18.696], [0.114, 10.082, 18.501], [2.671, 8.926, 18.687], [-2.697, 11.482, 18.458], [-3.458, 16.466, 18.53], [-0.898, 15.075, 18.636], [-6.227, 17.544, 18.587], [1.353, 9.534, 20.596], [-0.304, 5.767, 20.594], [-1.279, 10.767, 20.557], [-2.216, 15.772, 20.588], [-3.903, 12.007, 20.591], [-4.85, 17.009, 20.568], [-0.793, 8.283, 20.613], [1.852, 7.026, 20.642], [0.888, 12.014, 20.596], [-4.379, 14.521, 20.646], [-1.753, 13.252, 20.614], [-2.699, 18.254, 20.587], [0.534, 7.656, 22.556], [-4.025, 18.88, 22.556], [-2.105, 8.903, 22.556], [-3.065, 13.892, 22.556], [-0.426, 12.645, 22.556], [-5.705, 15.139, 22.556], [0.054, 10.15, 22.556], [2.694, 8.904, 22.556], [-2.585, 11.398, 22.556], [-3.545, 16.386, 22.556], [-0.905, 15.139, 22.556], [-6.185, 17.633, 22.556], [1.374, 9.527, 24.549], [-0.306, 5.786, 24.549], [-1.265, 10.774, 24.549], [-2.225, 15.762, 24.549], [-3.905, 12.021, 24.549], [-4.865, 17.009, 24.549], [-0.786, 8.28, 24.549], [1.854, 7.033, 24.549], [0.894, 12.021, 24.549], [-4.385, 14.515, 24.549], [-1.746, 13.268, 24.549], [-2.705, 18.256, 24.549]]}, "run_times": ["search of a film's placings with PET-MAD (128 atoms): 51 s on 16 vCPUs (AMD EPYC).", "r²SCAN+rVV10 relaxation of a slab, 5 runs (48 to 128 atoms): 39 to 257 s each on 16 vCPUs (AMD EPYC, Intel Xeon)."]}